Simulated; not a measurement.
{"formula": "MgZnSe2", "space_group": "Pna2_1", "property": "point defect", "of": {"defect": "Al on Zn's site"}, "method": {"name": "r²SCAN+rVV10 supercell at one k-point, searched from several starting structures in PBEsol, corrected for its size, and set against HSE06's band edges", "program": "VASP 6.6.1, with our DFT code for the band edges and the permittivity, and pydefect 0.10.1 for the correction"}, "notes": ["Charges from +1 to −3 were calculated, in a supercell of 48 atoms whose images lie 9.7 Å apart. There, at one mean-value k-point, away from Γ, VASP relaxed 20 defect structures with PBEsol, and then, with r²SCAN+rVV10, the best at each charge that the defect held. A relaxation stops, often at its first step in the second functional, once it is predicted to gain under 4 meV more in the first or 8 meV in the second, and that gain is counted. One that runs out of steps may have up to 50 meV left. The size correction (after Kumagai and Oba) uses a static permittivity of 7.7 to 8.1 by axis.", "The remaining notes are on the crystal's structure and ground state.", "The gap in r²SCAN+rVV10 is typically 20 to 30% too narrow, by our tests."], "caution": "Some of these results are doubtful; see the notes after them.", "values": {"host_band_gap_eV": 3.12, "stable_charges": [1, 0], "transition_levels": [{"charges": "+1/0", "above_valence_band_eV": 3.08, "below_conduction_band_eV": 0.04, "kind": "shallow donor"}], "formation_energy_with_fermi_level_at_valence_band_top_eV": {"+1": -1.89, "0": 1.19, "-1": 4.63}, "formation_energy_with_fermi_level_in_mid_gap_eV": -0.33, "growth_for_these_energies": {"favours_the_defect": "most", "chemical_potentials_from_elements_at_0_K_eV": {"Al": -0.1, "Zn": 0.0}, "in_equilibrium_with": ["the phases into which the crystal would decompose, in its place", "elemental Zn", "solid ZnSe from the Materials Project", "solid ZnAl₂Se₄ from the Materials Project"]}}, "structure": {"cell": {"a": 7.081, "b": 8.201, "c": 6.677}, "sites": [["Mg", "4a", 0.0867, 0.1235, 0], ["Zn", "4a", 0.0802, 0.6258, 0.0021], ["Se", "4a", 0.0743, 0.6182, 0.3691], ["Se", "4a", 0.0912, 0.1324, 0.3847]], "relaxed_in": "r²SCAN+rVV10", "starting_structure": "a calculated one from the Alexandria database"}, "ground_state": {"method": "r²SCAN+rVV10", "program": "our DFT code", "energy_above_hull_meV_per_atom": 24, "magnetic_order": "none"}, "notes_on_the_results": {"notes": ["Aligned by the mean electrostatic potential, HSE06's valence-band top lies 0.33 eV below r²SCAN+rVV10's, and its conduction-band bottom 0.15 eV above r²SCAN+rVV10's, whose gap is 2.64 eV with the supercell's settings. Unless it is said below, a deep level stays put while those edges move, so its depth changes by that edge's shift.", "The level (+1/0) is shallow: no deeper state of its electron was found by a search that began in PBEsol, and a hydrogen-like model with a calculated band mass of 0.18 free-electron masses binds it by roughly 0.041 eV. No negative state was found to be stable in the gap (though the crossing (+1/−1) lies only 0.14 eV inside the conduction band).", "At a charge of +1, it has 4 Se at 2.40 Å, where Zn had 4 Se at 2.45 Å.", "At a charge of −1 it or the atoms near it can rearrange, but the best such structure that was found misses being stable by 0.32 eV where it comes nearest: it has 3 Se at 2.49 to 2.54 Å and 2 Mg at 2.84 Å, where Zn had 4 Se at 2.45 Å (of which 1 Se is now 3.73 Å away), and lies 1.5 Å off the site.", "These energies put the crystal 24 meV per atom above its competing phases of other formulas, which is within the functional's error, so it is taken as level with them, which narrows the chemical potentials' range or fixes them.", "With the Fermi level at the valence-band top, the formation energy is 8.78 eV at a charge of −2 and 12.51 eV at −3. By these runs those charges are never stable, and in a larger cell the defect may not keep them.", "With the Fermi level less than 1.89 eV above the valence-band top its energy is below zero, so it would form until it had pushed the Fermi level back.", "Only the nearest neighbours are listed, so longer bonds may be left out. HSE06 often makes so wide a gap too narrow, by a few tenths of an eV or, in the widest, by over 2 eV, so levels may lie further from one edge or both than is given, and one just inside the true gap may be missed. The edges' error also passes into the formation energies of charged states, and of those with a shallow or localised carrier."], "on_the_method": {"known_error": "Twenty donors' levels were 0.15 eV from measured ones on average, but the seven deeper than 0.1 eV were 0.4 off and the worst 1.4; formation energies were 0.5 eV off for Schottky and Frenkel pairs, nearly all in halides, and a like calculation of neutral oxygen vacancies was 0.8 eV off."}}, "run_times": {"this_property": ["Our DFT code, r²SCAN single point, 2 runs (16 atoms): 19 s (36 k-points) and 34 s (96 k-points) on 4 vCPUs (AMD EPYC).", "Our DFT code, r²SCAN single point with band energies (16 atoms, 36 k-points, bands at 72 k-points): 19 s on 16 vCPUs (AMD EPYC).", "Our DFT code, r²SCAN single point with band energies (16 atoms, 36 k-points, bands at 5 k-points): 22 s on 4 vCPUs (AMD EPYC).", "Our DFT code, HSE06 single point (16 atoms, 36 k-points): 2.2 min on 16 vCPUs (AMD EPYC).", "Our DFT code, r²SCAN single point with band energies (16 atoms, 54 k-points, bands at 4 k-points): 27 s on 4 vCPUs (AMD EPYC).", "Our DFT code, r²SCAN DFPT Γ-point phonons, permittivity and Born charges with their ground state (16 atoms, 48 k-points, further k-points of its own for the field's response): 2.1 min on 16 vCPUs (AMD EPYC).", "pydefect, finite-size charge corrections, 28 runs: 2 to 5 s each on 4 vCPUs, summing to 87 s.", "Its runs, timed or not, include those on the perfect crystal, and any on an element, but not those behind its hull of competing phases."]}}